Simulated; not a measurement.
{"formula": "AgMnO2", "space_group": "Cmcm", "property": "infrared spectrum", "method": {"name": "r²SCAN+U (U = 1.7 eV on Mn), from the harmonic vibrations at Γ and the Born charges, with those charges from Berry phases, and with the electronic permittivity in HSE06", "program": "dft", "known_error": "In our tests of r²SCAN on 200 measured infrared and Raman lines of 41 crystals, half of the frequencies were within 1.6% and nine in ten within 7%, soft ones worst, but no intensity was compared with a measurement; none of those tests was on a magnet."}, "notes": ["In our tests HSE06's electronic permittivity was 5% below the measured one in MnO, and 7 to 25% below PBEsol+U's in four oxides.", "By symmetry, the optical modes are 3Ag + 2B1g + B2g + 3B3g, seen in Raman spectra alone; 4B1u + 4B2u + 2B3u, seen in infrared spectra alone; and 2Au, seen in neither.", "Only a few kinds of bond are examined in naming a mode's motion, so it may also stretch others.", "The lines are at their harmonic, transverse frequencies. Stability away from Γ wasn't calculated. Intensities are areas, averaged over directions and for a mole of the formula as it's written. A relative one has the largest as 100, and is null where symmetry forbids the line. Brackets give the direction of the field that is absorbed. Only the main shares of the kinetic energy are given.", "The remaining notes are on the crystal's structure and ground state.", "In our tests on oxides, the gap in r²SCAN with a U missed measured ones by 0.5 eV on average, and was about as often too wide as too narrow.", "r²SCAN+U can choose the wrong magnetic order, or give one to a crystal that really has none.", "With a U, an order of the d orbitals can distort a crystal far more than it really does."], "caution": "The crystal's structure or ground state is in some doubt; see the notes after the results.", "structure": {"cell": {"a": 2.901, "b": 5.603, "c": 12.427}, "sites": [["Ag", "4c", 0, 0.3718, 0.25], ["Mn", "4a", 0, 0, 0], ["O", "8f", 0, 0.3632, 0.0823]], "relaxed_in": "r²SCAN+U (U = 1.7 eV on Mn)", "starting_structure": "a calculated one from the Materials Project"}, "values": {"infrared_active_lines": 10, "strongest_line_cm-1": 496, "its_intensity_km_per_mol": 1247, "total_intensity_km_per_mol": 2312, "highest_polar_longitudinal_frequency_cm-1": 704, "lines": [{"frequency_cm-1": 27, "symmetry": "B1u (∥ c)", "relative_intensity": 0, "raman_active": false, "kinetic_energy": "Mn 64%, O 36%"}, {"frequency_cm-1": 39, "symmetry": "Au", "relative_intensity": null, "raman_active": false, "kinetic_energy": "Mn 65%, O 35%"}, {"frequency_cm-1": 56, "symmetry": "Ag", "relative_intensity": null, "raman_active": true, "kinetic_energy": "Ag 100%"}, {"frequency_cm-1": 61, "symmetry": "B1g", "relative_intensity": null, "raman_active": true, "kinetic_energy": "Ag 100%"}, {"frequency_cm-1": 83, "symmetry": "B2u (∥ b)", "relative_intensity": 0, "raman_active": false, "kinetic_energy": "Ag 44%, Mn 41%, O 15%"}, {"frequency_cm-1": 91, "symmetry": "B3u (∥ a)", "relative_intensity": 0, "raman_active": false, "kinetic_energy": "Ag 45%, Mn 39%, O 17%"}, {"frequency_cm-1": 166, "symmetry": "B3g", "relative_intensity": null, "raman_active": true, "kinetic_energy": "Ag 86%"}, {"frequency_cm-1": 207, "symmetry": "B2u (∥ b)", "relative_intensity": 5, "raman_active": false, "kinetic_energy": "Mn 80%, O 20%"}, {"frequency_cm-1": 246, "symmetry": "B1u (∥ c)", "relative_intensity": 0, "raman_active": false, "kinetic_energy": "Mn 53%, O 30%, Ag 17%", "motion": "stretches Mn–O"}, {"frequency_cm-1": 314, "symmetry": "Ag", "relative_intensity": null, "raman_active": true, "kinetic_energy": "O 100%", "motion": "stretches Mn–O"}, {"frequency_cm-1": 316, "symmetry": "B3g", "relative_intensity": null, "raman_active": true, "kinetic_energy": "O 91%", "motion": "stretches Mn–O"}, {"frequency_cm-1": 319, "symmetry": "B2u (∥ b)", "relative_intensity": 30, "raman_active": false, "kinetic_energy": "O 72%, Mn 28%", "motion": "stretches Mn–O"}, {"frequency_cm-1": 349, "symmetry": "B1u (∥ c)", "relative_intensity": 3, "raman_active": false, "kinetic_energy": "O 43%, Mn 32%, Ag 26%"}, {"frequency_cm-1": 383, "symmetry": "B2g", "relative_intensity": null, "raman_active": true, "kinetic_energy": "O 100%", "motion": "stretches Mn–O"}, {"frequency_cm-1": 399, "symmetry": "B1g", "relative_intensity": null, "raman_active": true, "kinetic_energy": "O 100%", "motion": "stretches Mn–O"}, {"frequency_cm-1": 486, "symmetry": "Au", "relative_intensity": null, "raman_active": false, "kinetic_energy": "O 65%, Mn 35%", "motion": "stretches Mn–O"}, {"frequency_cm-1": 496, "symmetry": "B3u (∥ a)", "relative_intensity": 100, "raman_active": false, "kinetic_energy": "O 67%, Mn 33%", "motion": "stretches Mn–O"}, {"frequency_cm-1": 625, "symmetry": "B1u (∥ c)", "relative_intensity": 45, "raman_active": false, "kinetic_energy": "O 75%, Mn 22%", "motion": "stretches Mn–O"}, {"frequency_cm-1": 640, "symmetry": "Ag", "relative_intensity": null, "raman_active": true, "kinetic_energy": "O 100%"}, {"frequency_cm-1": 670, "symmetry": "B3g", "relative_intensity": null, "raman_active": true, "kinetic_energy": "O 95%"}, {"frequency_cm-1": 673, "symmetry": "B2u (∥ b)", "relative_intensity": 2, "raman_active": false, "kinetic_energy": "O 77%, Mn 23%", "motion": "stretches Mn–O"}]}, "ground_state": {"method": "r²SCAN+U", "program": "dft", "energy_above_hull_meV_per_atom": 0, "magnetic_order": "antiferromagnetic"}, "notes_on_the_results": {"notes": ["The Born charges, as means over directions and each element's atoms, are 1.07 for Ag, 3.12 for Mn and −2.10 for O. A line's dipole needn't follow from the mean Born charges, since their principal values run from 0.61 to 1.93 for Ag, from 2.01 to 4.64 for Mn and from −2.66 to −1.65 for O.", "The remaining notes are on the crystal's structure and ground state.", "The crystal's relaxation began in space group P6_3/mmc with 8 atoms in the primitive cell, and didn't keep that symmetry.", "Against the structure on which the magnetic orders were first compared, the lowest one's relaxation strains the crystal by up to 5.6% and shifts atoms by up to 0.20 Å."]}, "run_times": {"this_property": ["r²SCAN+U finite-difference Γ-point phonons with their ground state (32 atoms, 60 k-points, spin-polarised): 10 min on 16 vCPUs (Intel Xeon).", "r²SCAN+U single point with Berry-phase polarisation, 14 runs (32 atoms, 147 k-points, spin-polarised): 14 s to 4.6 min each on 16 vCPUs, summing to 39 min.", "HSE06 single point (32 atoms, 24 k-points, spin-polarised): 14 min on 16 vCPUs (Intel Xeon).", "HSE06 DFPT permittivity and Born charges with their ground state (32 atoms, 24 k-points, further k-points of its own for the field's response, spin-polarised): 25 min on 32 vCPUs (Intel Xeon).", "Together these used 30 vCPU-hours."]}}